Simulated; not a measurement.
{"formula": "Mn2O(PO4)", "space_group": "C2/c", "property": "band gap", "method": {"name": "HSE06, without phonons or spin–orbit coupling", "program": "dft", "known_error": "In our tests on 44 magnetic insulators of 3d metals, HSE06 missed the measured gap, mostly an edge of absorption, by 0.7 eV on average, and was usually too wide."}, "notes": ["Whether the gap is direct is judged in the zone of the magnetic cell, which is twice as large as the crystal's primitive cell and folds its bands.", "The remaining notes are on the crystal's structure and ground state.", "r²SCAN+U can choose the wrong magnetic order, or give one to a crystal that really has none."], "caution": "The crystal's structure or ground state is in some doubt; see the notes after the results.", "values": {"band_gap_eV": 1.99, "gap_type": "indirect", "least_direct_gap_eV": 2.1, "sizes_of_the_largest_moments_within_atomic_spheres_μB": {"Mn": 4.24}}, "structure": {"cell": {"a": 8.055, "b": 7.564, "c": 7.064, "beta": 120.86}, "sites": [["Mn", "4a", 0, 0, 0], ["Mn", "4c", 0.25, 0.25, 0], ["P", "4e", 0, 0.369, 0.25], ["O", "4e", 0, 0.9008, 0.25], ["O", "8f", 0.0375, 0.2461, 0.0995], ["O", "8f", 0.1798, 0.4838, 0.3771]], "relaxed_in": "r²SCAN+U (U = 1.7 eV on Mn)", "starting_structure": "a calculated one from the Materials Project"}, "ground_state": {"method": "r²SCAN+U", "program": "dft", "energy_above_hull_meV_per_atom": 21, "band_gap_eV": 0.78, "magnetic_order": "antiferromagnetic"}, "notes_on_the_results": {"notes": ["The remaining notes are on the crystal's structure and ground state.", "Another structure of this formula, one from the Materials Project in space group P-1, lies 20 meV per atom below the crystal.", "In rougher runs, whose k-points may differ, another magnetic order lies only 1.6 meV per Mn below the one that is given, and has a gap in r²SCAN+U that is about 0.3 eV wider.", "In its magnetic order, a distortion shifts atoms by up to 0.01 Å, which is averaged out in the structure that is given."]}, "run_times": {"this_property": ["HSE06 single point with band energies (32 atoms, 18 k-points, bands at 4 k-points, spin-polarised): 1.7 min on 16 vCPUs (AMD EPYC)."]}}